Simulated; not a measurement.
{"formula": "Ca2NiCu3Ga4", "space_group": "P-4m2", "property": "optical response and colour of a metal", "method": {"name": "r²SCAN", "program": "dft", "known_error": "In our tests on 21 metals, its reflectance near 633 nm missed the measured one by 4 percentage points in the median, but by 19 to 28 in copper, TiN and AuAl₂, and in an earlier test by 38 in VN."}, "notes": ["The spectrum is that of independent particles, without local fields or spin–orbit coupling. The free electrons' damping isn't calculated, but taken as 0.1 eV. The transitions between bands are smeared by 0.1 eV, and their lifetimes, which would smooth peaks and dips, are left out.", "A reflectance is a flat surface's at normal incidence, and the colour is that of its mirror reflection in daylight. They and ε are means over polarisations. The film is free-standing and has that mean ε, and the sunlight is AM1.5G. The sphere is far smaller than the wavelength, and a value for a range is a mean over photon energy.", "r²SCAN puts the filled d bands of Cu too high, so any transitions from them begin too low, in a true metal by some tenths of an eV.", "The lowest plasmon is taken as the first energy at which ε₁ rises through zero with an ε₂ under 2, or under 5 if that zero is sharp. The strongest peak of energy loss can lie far higher. Over 8 eV ε₁ often grazes zero, so the plasmon can be many eV wide, and another zero could have counted. Its energy hasn't been tested against measurement."], "values": {"unscreened_plasma_energy_of_free_electrons_eV": 5.73, "least_unscreened_plasma_energy_over_polarisations_eV": 4.22, "polarisation_of_plasmon_and_onset": "across c", "lowest_plasmon_eV": 13.29, "interband_onset_eV": null, "reflectance_percent": {"450 nm": 66, "550 nm": 68, "633 nm": 70, "650 nm": 70}, "permittivity_at_633_nm": {"ε1": -13, "ε2": 15}, "interband_ε2": {"0.5 eV": 84, "0.75 eV": 56, "1 eV": 34, "1.25 eV": 25, "1.5 eV": 18, "2 eV": 14, "3 eV": 5.2, "5 eV": 6.1}, "plasmonic_quality_−ε1/ε2_at_633_nm": 0.89, "colour_CIELAB": {"L*": 86, "a*": 1, "b*": 3, "C*": 3}, "sunlight_absorbed_by_an_opaque_piece_percent": 27, "daylight_through_a_10_nm_film_percent": 31, "width_of_hyperbolic_range_eV": 0.0, "absorption_of_a_small_sphere_in_water_um2_per_um3": {"400 to 700 nm": 24, "700 to 1350 nm": 3.9}, "mean_interband_ε2_from_800_to_2500_nm": 42}, "structure": {"cell": {"a": 4.099, "c": 10.206}, "sites": [["Ca", "2g", 0, 0.5, 0.246], ["Ni", "1a", 0, 0, 0], ["Cu", "1b", 0.5, 0.5, 0], ["Cu", "2g", 0, 0.5, 0.6379], ["Ga", "1c", 0.5, 0.5, 0.5], ["Ga", "1d", 0, 0, 0.5], ["Ga", "2g", 0, 0.5, 0.8787]], "relaxed_in": "r²SCAN", "starting_structure": "a calculated one from the Alexandria database"}, "ground_state": {"method": "r²SCAN", "program": "dft", "energy_above_hull_meV_per_atom": 36, "magnetic_order": "none"}, "notes_on_the_results": {"notes": ["The free electrons' plasma energy is 5.73 eV (6.4 across c and 4.2 along c). The plasmon is given for light polarised across c, where the crystal conducts best. That polarisation's ε₁ first rises through zero at 4.13 eV, but with an ε₂ of 5.8 that is too damped to count as a plasmon. The lowest zero that is sharp, or has little loss, is the plasmon at 13.29 eV.", "Up to 8 eV, the mean ε₂ of the transitions between bands has a local peak of 8.3 at 4.4 eV. For light polarised across c, the ε₂ of the transitions between bands is already over 1 at 0.3 eV, the lowest energy that is looked at, so no onset is given. A clear window, in which it stays under 1 just above the plasmon, is looked for only where the plasmon lies under 5 eV.", "At 633 nm, depending on the polarisation, it reflects 72% across c and 66% along c, a contrast of 6 points.", "Between 0.5 and 5 eV, a small sphere of it in water absorbs with its most prominent peak at 3.33 eV, where its cross-section for each volume is 71 μm² per μm³ and ε is −3.6 + 4.7i for the polarisation that absorbs most. The sphere's plasmon needs ε₁ near −3.5 and a small ε₂.", "From 3.42 eV to 4.13 eV, ε₁ is negative for one polarisation and positive for another, and that is the widest of several such stretches. But to count as hyperbolic it has to be larger in size than ε₂ in both, and no such range is 0.05 eV wide. Within that stretch it comes nearest at 3.76 eV, where ε is −1.2 + 4.7i across c and 1.5 + 5.9i along c."]}, "run_times": {"this_property": ["r²SCAN single point with independent-particle optics (10 atoms, 384 k-points, 192-point k-mesh for the optics, 144 bands, k·p interpolation between the k-points): 2.0 min on 4 vCPUs (AMD EPYC)."]}}